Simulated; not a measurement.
{"formula": "Na2Mg(CO3)2", "space_group": "R-3", "property": "the elastic constants, and the bulk, shear and Young's moduli", "method": {"name": "small strains, starting from the crystal as relaxed in revPBE+D3", "program": "our DFT code", "run_in": "revPBE+D3", "as_run": ["Our DFT code strained the relaxed crystal, in revPBE+D3."], "by_quantity": ["bulk modulus: revPBE+D3, Hill's mean"], "in_general": "The cell is strained slightly along each independent direction, its atoms are relaxed, and the elastic constants are read from the stresses, in the ground state's own method and magnetic order. The moduli are Hill's means for a dense polycrystal at 0 K. They say how a perfect crystal gives at first, and nothing of when it yields or breaks. Our DFT code, VASP or ABINIT gives the forces and stresses, and our own scripts fit the constants to them. Outside our DFT code they also relax the atoms, and they correct VASP's stress for its cutoff."}, "notes": ["Our DFT code strained the relaxed crystal, in revPBE+D3."], "caution": "Some of these results are doubtful; see the notes after them.", "values": {"bulk_modulus_in_GPa": 68, "shear_modulus_in_GPa": 38, "Young's_modulus_in_GPa": 96}, "structure": {"cell": {"a": 4.972, "c": 16.365}, "sites": [["Na", "6c", 0, 0, 0.2001], ["Mg", "3a", 0, 0, 0], ["C", "6c", 0, 0, 0.4093], ["O", "18f", 0.0438, 0.4505, 0.256]], "relaxed_in": "revPBE+D3", "starting_structure": "a measured one from the Crystallography Open Database"}, "notes_on_the_results": {"notes": ["Elastic constants in GPa (atoms relaxed under strains of about 1%, x along a and y in the plane of a and b): C₁₁ = 171, C₁₂ = 43.1, C₁₃ = 28.8, C₃₃ = 96.1, C₄₄ = 22.3, C₁₄ = −12.3, C₁₅ = 4.7.", "A polycrystal, by Hill's mean: bulk modulus 68.1 GPa, shear modulus 37.7 GPa, Young's modulus 95.5 GPa, Poisson's ratio 0.27. The crystal is so anisotropic that the mean is only a rough guide, since Reuss's and Voigt's bounds put the shear modulus between 31.2 and 44.3 GPa."]}, "run_times": {"this_calculation": ["Our DFT code, revPBE+D3 relaxation in a fixed cell for the elastic constants, 4 runs (11 atoms, 196 k-points): from 7 s to 39 s (both of those: 6 steps) on 16 vCPUs, summing to 64 s.", "Our DFT code, revPBE+D3 relaxation in a fixed cell for the elastic constants (11 atoms, 196 k-points, 1 step): 7 s on 4 vCPUs (Intel Xeon).", "Together these used 18 vCPU-minutes."]}}